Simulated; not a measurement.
{"what": "The least recoil energy that knocks H off a surface, as in sputtering and in the ion step of plasma atomic layer etching", "surface": "4H-SiC(0001), with one H on each top Si atom", "kick": "It's given to the H atom, along the outward normal.", "series": "Other records change the material, its ending, the modifier, its coverage, the kicked atoms or the angle.", "method": "Born–Oppenheimer molecular dynamics in plane-wave PAW DFT, with r²SCAN in VASP, a cutoff of 400 eV and no dipole correction. It has a shifted 2×2 mesh, Gaussian smearing of 0.08 eV, whose free energy it follows, and the PAW files C, H and Si.", "search": "The kicked atoms are given one common velocity, and the rest start still, at 0 K. Velocity Verlet moves them on VASP's forces, with no thermostat and a time step that keeps each move under about 0.1 Å. As bonds stretch, the electrons are solved again from spin-polarised starts, and a lower state is taken. A trial near the threshold then goes back to about where that state became the lower. The energy that it still gains is added to the outward motion of the kicked atoms and their ligands. A trial ends once the leading atom has turned back, or has come clear, with whatever it carries, by 2.5 Å more than the covalent radii's sum and at least 4 Å, or by 0.8 Å less once it's over the whole slab and pulled by under 0.2 eV/Å. One that does neither in 1.6 ps or 700 steps, or that nears the slab's next image, counts as not leaving. One that is clear counts as leaving if it has energy to spare. That is its kinetic energy along the normal, less the binding that remains and the numerical drift of the total energy, of which a hot molecule, or one with atoms that weren't kicked, is charged only its rise's share. The binding comes from the slab and the fragment calculated apart, each neutral and as it stands. Kicks are tried until one that takes it off and one that doesn't lie within 6%. That assumes that a stronger kick never does less, which can fail where the atom runs into others or can take them with it. Where that seemed likely, a weaker kick was tried too.", "limits": "This is one site and one direction, and counts only the first flight. What leaves is taken to be neutral, and the electrons stay in their lowest state that was found. Their total spin is free to change, which a real flight may be too quick for, and would then cost more. There are no vibrations, which would spread the threshold, and no spin–orbit coupling, which would lower it for a heavy open-shell atom. It isn't the ion energy at which sputtering begins, since an ion passes on only part of its energy, and that has to be turned outwards.", "check_against_measurements": "Three thresholds in r²SCAN were checked against electron-beam damage. A threshold's largest part is the energy to free an atom, which was checked by 24 elements' cohesive energies, without zero-point or spin–orbit terms. In r²SCAN those are a mean of 0.36 eV (6%) off, and the differences between elements 0.51 eV (25%), of which 94% have the right sign. The three thresholds meet the marks that were set beforehand, and those differences miss theirs, of 20%. Neither check has a surface of this sort, so it's unchecked.", "slab": "C₄₈H₂₄Si₄₈, over 98 Å². The slab was cut from the bulk crystal, with 4 bilayers and an H-capped back. The lowest bilayer and its H are held. It ends on a hexagonally stacked bilayer, which is one of this polytype's two sorts of terrace. Its lattice is r²SCAN+rVV10's, from our DFT code. Its free atoms were relaxed in r²SCAN in VASP, to a largest force of 0.01 eV/Å.", "threshold_in_r²SCAN": {"eV": 3.97, "between_eV": [3.863, 4.075], "found": "as the middle of those two kicks, to within 2.7%", "the_H_leaves_just_above_it_as": "H", "ratio_to_the_frozen_removal_energy": 1.01}, "the_kicked_atoms": {"about": "In r²SCAN, before the kick. Bonds are judged by distance, up to 1.25 times the covalent radii's sum, but none is counted between a compound's cations, and only one for an H on a non-metal. Bader's charges scatter by about 0.1 e between like atoms, and divide a bond between the host's own atoms unreliably.", "kicked_mass_Da": 1.0, "depth_of_the_H_under_the_highest_atom_Å": 0.0, "bonds_to_the_rest_Å": {"H–Si": [1.49]}, "Bader_charges_e": {"the_kicked_H": -0.64, "mean_of_the_atoms_that_hold_it": {"Si": 2.69}}, "the_slab's_gap_on_these_k_points_eV": 3.14}, "frozen_removal_energy": {"about": "The energy to take the kicked atoms far away with every atom frozen, theirs and the slab's, as single points on the r²SCAN structure. The slab and the free atoms are each neutral, and each the lowest that a few starting spins led to. The other methods start from r²SCAN's electronic states, and only rVV10 has long-range dispersion. Nothing relaxes, so it's more than a desorption energy.", "eV": {"r²SCAN": 3.94, "r²SCAN+rVV10": 3.96, "PBEsol": 3.92, "RPBE": 3.75, "HSE06": 3.9}, "the_methods": "agree that it costs energy", "spread_eV": 0.21, "spread_%_of_r²SCAN's": 5.3, "moments_in_r²SCAN_μB": {"free H": 1, "the slab that is left": 1.0}}, "trials_in_r²SCAN": [{"kick_eV": 3.863, "outcome": "the H turned back", "after_fs": 43, "steps_calculated": 45, "highest_rise_Å": 2.35, "gained_by_changes_of_spin_state_eV": 0.01, "drift_of_the_total_energy_%_of_the_kick": 0.1}, {"kick_eV": 4.075, "outcome": "H leaves", "after_fs": 20, "steps_calculated": 32, "highest_rise_Å": 2.45, "kinetic_energy_along_the_normal_eV": 0.19, "binding_that_remains_eV": 0.1, "spare_eV": 0.1, "gained_by_changes_of_spin_state_eV": 0.01, "drift_of_the_total_energy_%_of_the_kick": 0.0}, {"kick_eV": 5.812, "outcome": "H leaves", "after_fs": 11, "steps_calculated": 32, "highest_rise_Å": 2.5, "kinetic_energy_along_the_normal_eV": 1.94, "binding_that_remains_eV": 0.08, "spare_eV": 1.85, "gained_by_changes_of_spin_state_eV": 0.01, "drift_of_the_total_energy_%_of_the_kick": 0.1}], "the_slowest_flight_that_left": {"about": "In r²SCAN, after the kick of 4.075 eV. The rise, the kinetic energy and the pull are along the normal, for the centre of mass of the kicked atoms with any ligands that hung on them, less any that have broken away. Their moment is that within the PAW spheres, which hold only part of it.", "columns": ["fs", "rise_Å", "kinetic_energy_eV", "the_cell's_potential_energy_eV", "pull_back_eV_per_Å", "moment_μB"], "rows": [[2.04, 0.53, 2.89, 1.2, 3.09, 0.0], [4.68, 1.06, 1.39, 2.68, 2.5, 0.0], [8.7, 1.58, 0.6, 3.46, 0.87, 0.31], [13.47, 2.01, 0.33, 3.73, 0.43, 0.35]], "hardest_pull_eV_per_Å": 3.09, "at_a_rise_of_Å": 0.53, "as_H_comes_clear": {"angle_from_the_normal_deg": 0, "kinetic_energy_of_its_sideways_motion_eV": 0.0, "kinetic_energy_of_the_slab_eV": 0.02, "largest_move_of_an_atom_of_the_slab_Å": 0.05}}, "least_energy_of_a_particle_that_could_give_the_kick": {"about": "By the kinematics of one elastic head-on collision, from the r²SCAN threshold. They hold only for one direct hit from behind the atom, as by an electron that has crossed a thin foil, and aren't thresholds for a plasma's ions.", "an_ion_eV": {"He": 6.17, "Ne": 21.9, "Ar": 41.3, "Kr": 84.5, "Xe": 131.0}, "an_electron_keV": 1.82}, "tests_of_the_method": {"The frozen removal energy in r²SCAN on a Γ-centred 3×3 mesh": {"eV": 3.94, "difference_eV": 0.0, "difference_%": 0.0}}, "structure": {"about": "In Å, with atoms counted from 0.", "cell": [[10.652, 0.0, 0.0], [-5.326, 9.225, 0.0], [0.0, 0.0, 24.8]], "symbols": ["C", "C", "C", "C", "C", "C", "C", "C", "C", "C", "C", "C", "Si", "Si", "Si", "Si", "Si", "Si", "Si", "Si", "Si", "Si", "Si", "Si", "C", "C", "C", "C", "C", "C", "C", "C", "C", "C", "C", "C", "Si", "Si", "Si", "Si", "Si", "Si", "Si", "Si", "Si", "Si", "Si", "Si", "C", "C", "C", "C", "C", "C", "C", "C", "C", "C", "C", "C", "Si", "Si", "Si", "Si", "Si", "Si", "Si", "Si", "Si", "Si", "Si", "Si", "C", "C", "C", "C", "C", "C", "C", "C", "C", "C", "C", "C", "Si", "Si", "Si", "Si", "Si", "Si", "Si", "Si", "Si", "Si", "Si", "Si", "H", "H", "H", "H", "H", "H", "H", "H", "H", "H", "H", "H", "H", "H", "H", "H", "H", "H", "H", "H", "H", "H", "H", "H"], "positions": [[-2.663, 4.612, 3.098], [-2.663, 7.687, 3.098], [0.0, 0.0, 3.098], [0.0, 3.075, 3.098], [0.0, 6.15, 3.098], [2.663, 1.537, 3.098], [2.663, 4.612, 3.098], [2.663, 7.687, 3.098], [5.326, 0.0, 3.098], [5.326, 3.075, 3.098], [5.326, 6.15, 3.098], [7.989, 1.537, 3.098], [-1.775, 6.15, 3.729], [3.551, 0.0, 3.729], [0.888, 1.537, 3.729], [0.888, 4.612, 3.729], [0.888, 7.687, 3.729], [3.551, 3.075, 3.729], [3.551, 6.15, 3.729], [8.876, 0.0, 3.729], [6.214, 1.537, 3.729], [6.214, 4.612, 3.729], [-4.438, 7.687, 3.729], [-1.775, 3.075, 3.729], [-1.775, 6.15, 5.618], [3.551, 0.0, 5.618], [0.888, 1.537, 5.618], [0.888, 4.612, 5.618], [0.888, 7.687, 5.618], [3.551, 3.075, 5.618], [3.551, 6.15, 5.618], [8.877, 0.0, 5.618], [6.214, 1.537, 5.618], [6.214, 4.612, 5.618], [-4.438, 7.687, 5.618], [-1.775, 3.075, 5.618], [-2.663, 4.612, 6.244], [-2.663, 7.687, 6.244], [0.0, 0.0, 6.244], [0.0, 3.075, 6.244], [0.0, 6.15, 6.244], [2.663, 1.537, 6.244], [2.663, 4.612, 6.244], [2.663, 7.687, 6.244], [5.326, 0.0, 6.244], [5.326, 3.075, 6.244], [5.326, 6.15, 6.244], [7.989, 1.537, 6.244], [-2.662, 4.612, 8.13], [-2.662, 7.687, 8.13], [0.001, 0.0, 8.13], [0.001, 3.075, 8.13], [0.001, 6.15, 8.13], [2.664, 1.537, 8.13], [2.664, 4.612, 8.13], [2.664, 7.687, 8.13], [5.327, 0.0, 8.13], [5.327, 3.075, 8.13], [5.327, 6.15, 8.13], [7.99, 1.537, 8.13], [-0.887, 4.612, 8.763], [-0.887, 7.687, 8.763], [1.776, 0.0, 8.763], [1.776, 3.075, 8.763], [1.776, 6.15, 8.763], [4.439, 1.537, 8.763], [4.439, 4.612, 8.763], [4.439, 7.687, 8.763], [7.102, 0.0, 8.763], [7.102, 3.075, 8.763], [-3.55, 6.15, 8.763], [-0.887, 1.537, 8.763], [-0.887, 4.612, 10.658], [-0.887, 7.687, 10.658], [1.776, 0.0, 10.658], [1.776, 3.075, 10.658], [1.776, 6.15, 10.658], [4.439, 1.537, 10.658], [4.439, 4.612, 10.658], [4.439, 7.687, 10.658], [7.102, 0.0, 10.658], [7.102, 3.075, 10.658], [-3.55, 6.15, 10.658], [-0.887, 1.537, 10.658], [-2.662, 4.612, 11.272], [-2.662, 7.687, 11.272], [0.001, 0.0, 11.272], [0.001, 3.075, 11.272], [0.001, 6.15, 11.272], [2.664, 1.537, 11.272], [2.664, 4.612, 11.272], [2.664, 7.687, 11.272], [5.327, 0.0, 11.272], [5.327, 3.075, 11.272], [5.327, 6.15, 11.272], [7.99, 1.537, 11.272], [-2.663, 4.612, 2.0], [-2.663, 7.687, 2.0], [0.0, 0.0, 2.0], [0.0, 3.075, 2.0], [0.0, 6.15, 2.0], [2.663, 1.537, 2.0], [2.663, 4.612, 2.0], [2.663, 7.687, 2.0], [5.326, 0.0, 2.0], [5.326, 3.075, 2.0], [5.326, 6.15, 2.0], [7.989, 1.537, 2.0], [-2.662, 4.612, 12.761], [-2.662, 7.687, 12.761], [0.001, 0.0, 12.761], [0.001, 3.075, 12.761], [0.001, 6.15, 12.761], [2.664, 1.537, 12.761], [2.663, 4.612, 12.761], [2.663, 7.687, 12.761], [5.327, -0.001, 12.761], [5.327, 3.074, 12.761], [5.327, 6.149, 12.761], [7.99, 1.537, 12.761]], "held_atoms": [0, 1, 2, 3, 4, 5, 6, 7, 8, 9, 10, 11, 12, 13, 14, 15, 16, 17, 18, 19, 20, 21, 22, 23, 96, 97, 98, 99, 100, 101, 102, 103, 104, 105, 106, 107], "kicked_atoms": [108], "direction_of_the_kick": [0, 0, 1], "moves_of_over_0.2_Å_by_the_end_of_the_trial_at_4.075_eV": {"H 108": [0.0, 0.0, 2.45]}}, "run_times": ["r²SCAN relaxation in VASP (120 atoms): 690 s on 32 vCPUs (Intel Xeon).", "single point in VASP (r²SCAN), 6 runs (119 to 120 atoms): 85 to 592 s each on 32 vCPUs (AMD EPYC, Intel Xeon).", "single points of a free atom or molecule in VASP, in several spin states (r²SCAN) (1 atoms): 19 s on 16 vCPUs (Intel Xeon).", "a leg of a r²SCAN trajectory in VASP, 4 runs (120 atoms): 1,652 to 4,608 s each on 32 vCPUs (AMD EPYC, Intel Xeon).", "single points in VASP (r²SCAN, r²SCAN+rVV10, PBEsol, RPBE), 2 runs (119 to 120 atoms): 149 to 259 s each on 32 vCPUs (AMD EPYC, Intel Xeon).", "single points of a free atom or molecule in VASP, in several spin states (r²SCAN, r²SCAN+rVV10, PBEsol, RPBE) (1 atoms): 44 s on 16 vCPUs (Intel Xeon).", "r²SCAN single point in VASP, with Bader's charges by critic2 (120 atoms): 109 s on 32 vCPUs (AMD EPYC).", "single points in VASP (r²SCAN, HSE06), 2 runs (119 to 120 atoms): 1,027 to 1,732 s each on 32 vCPUs (AMD EPYC).", "single points of a free atom or molecule in VASP, in several spin states (r²SCAN, HSE06) (1 atoms): 64 s on 16 vCPUs (AMD EPYC)."]}